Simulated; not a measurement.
{"formula": "RbKNaAs", "space_group": "P-3m1", "property": "refractive index and optical absorption", "method": {"name": "r²SCAN+rVV10 by independent particles, moved to HSE06's gap, without excitons, local fields, phonons or spin–orbit coupling", "program": "dft", "known_error": "In our tests on 54 crystals with direct gaps over 1.2 eV, it missed the refractive index measured below the gap by 3% on average, while Abbe numbers were about a quarter too high, and absorption near the edge was often only half the measured."}, "caution": "Some of these results are doubtful; see the notes after them.", "values": {"refractive_index_at_long_wavelengths": 2.56, "electronic_permittivity": 6.54, "refractive_index_at_589_nm": 3.25, "refractive_index_at_589_nm_by_polarisation": {"across c": 3.3, "along c": 3.13}, "birefringence_at_long_wavelengths": 0.057, "birefringence_at_589_nm": 0.172, "abbe_number": null, "onset_of_direct_absorption_at_1_per_μm_eV": 0.97, "onset_above_band_gap_eV": 0.23, "onset_of_direct_absorption_at_10_per_μm_eV": 2.03, "direct_absorption_at_589_nm_per_μm": 12, "efficiency_of_an_ideal_solar_cell_0.5_μm_thick_by_direct_absorption_percent": 20.8}, "structure": {"cell": {"a": 5.343, "c": 10.786}, "sites": [["Rb", "2d", "1/3", "2/3", 0.0894], ["K", "2d", "1/3", "2/3", 0.4174], ["Na", "2c", 0, 0, 0.2652], ["As", "2d", "1/3", "2/3", 0.7399]], "relaxed_in": "r²SCAN+rVV10", "starting_structure": "a calculated one from the Open Quantum Materials Database"}, "ground_state": {"method": "r²SCAN+rVV10", "program": "dft", "energy_above_hull_meV_per_atom": 0, "magnetic_order": "none"}, "notes_on_the_results": {"notes": ["Every transition is moved up by 0.19 eV, which makes the least direct gap 0.74 eV, as in HSE06. That is also its band gap.", "The transition across r²SCAN+rVV10's least direct gap, at Γ, is forbidden or nearly so: its Kane energy 2|p|²/m is under 0.01 eV. The first transition at that point whose mean Kane energy is 1 eV or more lies 0.19 eV higher.", "Some polarisation reaches 1 per μm at 0.96 eV, and at 1.16 eV all of them do, a spread of 0.20 eV. By axis, it is first reached at 0.96 eV across c and 1.16 eV along c.", "Up to 8 eV, the mean ε₂, smoothed by 0.1 eV, has peaks of 8.5 at 2.5 eV, 7.7 at 3.9 eV and 6.5 at 4.5 eV.", "Light of 589 nm lies above the direct gap, so the index there is the real part of a complex one, which we haven't tested and which can change fast with the wavelength. The mean index doesn't rise from 656 nm to 486, where it is 2.91 and 2.69, so it has no Abbe number.", "Sunlight (AM1.5G) offers 58.1 mA/cm² above the band gap of 0.74 eV, of which a film 500 nm thick on a mirror, with no reflection at its front, absorbs 49.2. With only the radiative loss of a perfect absorber with that gap, a film's efficiency would be 20.8%.", "Spin–orbit coupling, which is left out, narrows the band gap by 0.07 eV, and may move the onsets by as much.", "The onsets share the error of HSE06's gap. In our tests on 27 semiconductors to which it gave under 1 eV, HSE06 missed the measured gap by 0.2 eV on average.", "The remaining notes are on the crystal's structure and ground state.", "At its size, the gap in r²SCAN+rVV10 is typically 20 to 40% too narrow, by our tests, and can be under half the real one."]}, "run_times": {"this_property": ["HSE06 single point with band energies (8 atoms, 75 k-points, bands at 6 k-points): 16 s on 16 vCPUs (AMD EPYC).", "r²SCAN+rVV10 single point with independent-particle optics (8 atoms, 196 k-points, 89 bands, k·p interpolation between the k-points): 57 s on 4 vCPUs (Intel Xeon).", "r²SCAN+rVV10 single point with independent-particle optics (8 atoms, 196 k-points, 1 k-point for the optics, 14 empty bands): 31 s on 4 vCPUs (Intel Xeon).", "Together these used 10 vCPU-minutes."]}}